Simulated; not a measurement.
{"subject": "A step of wet etching: the Si–O bond of Si(OH)F₂–OSiH₃, attacked in water by HF₂⁻, with 1 further water molecule", "context": "The cluster is a free molecule that stands for one site of SiO₂, with no lattice to hold it. The etchant is met in buffered and dilute HF. Clusters and etchants are crossed systematically, so this needn't be a workable etch, and one step's rate isn't a film's etch rate.", "cluster_smiles": "O[Si:1](F)(F)[O:2][SiH3]", "etchant_smiles": "[F-:3].F", "numbered_atoms": "1 is the centre, 2 leaves it, and 3 or an atom like it attacks. Protons on N, O, S and halogens are free to move, so the names are of the starting forms.", "total_charge": -1, "method": {"search": "A learned potential (OrbMol-v2), with a correction for the solvent that we fitted to DFT, searched at random for the complexes, intermediates and saddles, with protons passing directly or by way of the other molecules. It kept only paths on which the named etchant breaks the named bond, though a water may bind the centre too, and which leave the cluster's other bonds whole. So an attack by another of the molecules, on another bond or on a capping group may be faster. Most of that search ran on a quicker network that we taught to copy the potential, which then refined the lowest. All structures are closed shells, so no path by way of radicals, or of the solid's own electrons and holes, was searched.", "structures_and_vibrations": "B3LYP-D4 in PySCF, in a C-PCM continuum of water with SMD's radii (but at least 2 Å for metals), then converged the lowest candidates, followed each saddle downhill to both its ends by relaxations in short steps, and gave the vibrations, by differences of its forces. Its basis is def2-SVP on H to F, and def2-TZVP on heavier atoms without the main groups' f functions, with diffuse functions on N, chalcogens and halogens. Every structure, vibration and energy here is from DFT or beyond. ", "energies": "Final energies are single points by PySCF, in the def2-TZVPD basis with density fitting, in SMD's continuum of water at 25 °C, with SMD18's radii for Br and I and at least 2 Å for each metal. Elements past Kr have def2's scalar-relativistic core potentials, and there is no other relativity, no spin–orbit coupling and no counterpoise correction. The second continuum is C-PCM, with 1.2 times the van der Waals radii (1.32 Å for H, and at least 2.4 Å for metals) and no surface tensions. The values in a vacuum are on the same structures. There most ions with two or more negative charges don't bind their last electrons, which only the basis holds in. CCSD(T) is a composite estimate of its basis limit in a vacuum, with ωB97M-V's solvation energy added: Hartree–Fock in quadruple zeta, MP2's correlation extrapolated from triple and quadruple zeta (both by PySCF), and Psi4's DLPNO-CCSD(T) less its local MP2 in triple zeta, with its normal cut-offs, but for a tight one on pairs and looser ones on triples. The bases are jun-cc-pV(n+d)Z for H, B to F and Al to Cl, cc-pwCVnZ for the d block, and aug-cc-pwCVnZ less its highest diffuse shell for the heavier p block, with core potentials from Cu on. The d block's outer cores and the heavier p block's d shells are correlated, and other cores are frozen. On 14 small reactions of ours, the local approximation was 0.014 eV (0.6% of their mean size) from canonical CCSD(T) on average, and at most 0.04 eV (3%), and bound every complex a little too weakly.", "charges_and_bond_orders": "Charges, Wiberg's bond orders (both in intrinsic atomic orbitals) and frontier levels are ωB97M-V's in SMD. Atoms are numbered by their lines in that point's own structure, and angles are in degrees.", "free_energies": "A free energy adds to each method's energy the zero-point and thermal terms of a rigid rotor and harmonic oscillator, with Grimme's free-rotor entropy for soft modes, at 1 mol/L. Each state is the lowest arrangement that was found for it, with no symmetry number or entropy of conformers, so values are for one bond. Changes of conformer and of hydrogen bonds, the moves of protons away from an intermediate's centre or within the reactants' and products' complexes, and a metal's uptake of water are all taken to be fast.", "barriers_and_rates": "The barrier is the largest rise in free energy along the path, from the separate reactants, their complex, or any intermediate that is reached before that rise's top. B3LYP-D4, with estimated thermal terms, judges which minima off the path are so reached. But where such a minimum seemed deep enough to raise the barrier, and its way in lay within about 30 kJ/mol of that top, ωB97M-V at 25 °C settles it for all methods. Every method's barrier is along the path that is lowest by ωB97M-V, which needn't be its own lowest. Rates are Eyring's, with no tunnelling or recrossing. The continuum is that of pure water at 25 °C at every temperature, which is a rough stand-in for a hot or concentrated bath, and its own entropy is counted in the energy. Bringing molecules together costs a gas's entropy here, so a barrier from the separate reactants probably grows too fast with temperature, by roughly 15 kJ/mol in 100 K, and these rates give no reliable activation energy."}, "known_errors": "These calculations missed their check against measurements, in every method. On 31 measured rates of molecules in water, ωB97M-V's barriers are 13 kJ/mol (17%) off on average, which is over a hundredfold in rate. It orders 49 of 53 clearly different pairs of molecules' rates rightly, but its differences are about as far off as the measured ones are large. Against 19 etch rates of Si, Ge and their compounds, each taken as one site's barrier, it's 27 kJ/mol (30%) off, and orders only 16 of 21 clear pairs rightly, so it doesn't predict selectivities. Its 22 activation energies are 30 kJ/mol (51%) too low on average. No molecule tested an oxidation, fluoride's attack on Si, or any bond of Si or Ge but Si–O, and nothing tested HfO₂, ZrO₂, a low-k film or any III–V compound but AlN. For Si–O bonds, ωB97M-V's barriers are 13 kJ/mol (19%) too high on average for four methylsiloxanes with H₃O⁺ and OH⁻, but 30 (30%) too low against six etch rates of silica. The continuum alone hydrates a small ion too weakly, so with few waters the separate reactants lie too high, by tens of kJ/mol where there are none, and the levels above them are too low. The barrier can still be much higher, with so little water to carry a proton or hydrate the group that leaves. In our own tests, three new searches in place of the one, with an earlier and less thorough way of following them up, moved 102 barriers by 4 kJ/mol (6%) on average, 13 of them by over 10, and by at most 26. Converging and vibrating the structures again in a triple-zeta basis on every atom moved 21 smaller cases' barriers by 1.2 kJ/mol (1.4%) on average, and by at most 4. The forces leave out the grid's response. Adding it, on a finer grid, moved 34 structures' free energies by 0.3 kJ/mol on average (0.4% of a typical barrier), and by at most 3.", "separate_reactants": {"about": "The zero of every level is the cluster alone at 1 mol/L, and the etchant together with its waters at 1 mol/L, each in the continuum.", "cluster": {"centre": "Si2", "centre's_charge": 2.09, "centre's_neighbours": [{"atoms": "Si2–O5", "group": "O(Si), which leaves", "length_ang": 1.585, "bond_order": 0.78, "charge": -1.02, "hydrogen_bonds_accepted": 0}, {"atoms": "Si2–O1", "group": "OH", "length_ang": 1.609, "bond_order": 0.79, "charge": -0.91, "hydrogen_bonds_accepted": 0, "angle_from_the_leaving_atom": 111}, {"atoms": "Si2–F3", "group": "F", "length_ang": 1.598, "bond_order": 0.64, "charge": -0.58, "hydrogen_bonds_accepted": 0, "angle_from_the_leaving_atom": 110}, {"atoms": "Si2–F4", "group": "F", "length_ang": 1.598, "bond_order": 0.64, "charge": -0.58, "hydrogen_bonds_accepted": 0, "angle_from_the_leaving_atom": 110}], "highest_filled_eV": -11.554, "lowest_empty_eV": 0.622, "imaginary_modes_counted_as_real_per_cm": ["61i"]}, "etchant_with_its_waters": {"molecules": "HF₂⁻ + H₂O", "highest_filled_eV": -11.22, "imaginary_modes_counted_as_real_per_cm": ["16i"]}}, "mechanism": "associative: the centre takes a new group, and the bond breaks afterwards", "lowest_path_found": [{"point": "the reactants' complex", "molecules": "Si₂H₄O₂F₂ + HF₂⁻ + H₂O", "free_energy_at_25_C_kJ_per_mol": {"ωB97M-V": 9.1, "PBE0-D3(BJ)": 9.8, "r²SCAN-D4": 4.8, "LC-ωPBE-D3(BJ)": 13.8, "CCSD(T)": 10.3, "ωB97M-V in C-PCM": 7.9}, "energy_without_thermal_terms_by_ωB97M-V_kJ_per_mol": -45.4, "centre": "Si2", "centre's_charge": 2.06, "centre's_neighbours": [{"atoms": "Si2–O5", "group": "O(Si), which leaves", "length_ang": 1.595, "bond_order": 0.76, "charge": -1.02, "hydrogen_bonds_accepted": 0}, {"atoms": "Si2–O1", "group": "OH", "length_ang": 1.596, "bond_order": 0.84, "charge": -0.95, "hydrogen_bonds_accepted": 0, "angle_from_the_leaving_atom": 117}, {"atoms": "Si2–F3", "group": "F", "length_ang": 1.602, "bond_order": 0.63, "charge": -0.58, "hydrogen_bonds_accepted": 0, "angle_from_the_leaving_atom": 108}, {"atoms": "Si2–F4", "group": "F", "length_ang": 1.604, "bond_order": 0.63, "charge": -0.58, "hydrogen_bonds_accepted": 0, "angle_from_the_leaving_atom": 109}]}, {"point": "saddle 1", "what": "Between the two ends of its descents, Si2–F8 forms and H14 moves from F8 to F7.", "unstable_mode_per_cm": "182i", "that_mode_mostly_changes": ["Si2–F8"], "free_energy_at_25_C_kJ_per_mol": {"ωB97M-V": 16.2, "PBE0-D3(BJ)": 23.5, "r²SCAN-D4": 12.0, "LC-ωPBE-D3(BJ)": 27.0, "CCSD(T)": 22.5, "ωB97M-V in C-PCM": 16.7}, "energy_without_thermal_terms_by_ωB97M-V_kJ_per_mol": -45.3, "centre": "Si2", "centre's_charge": 2.02, "centre's_neighbours": [{"atoms": "Si2–O5", "group": "O(Si), which leaves", "length_ang": 1.619, "bond_order": 0.73, "charge": -1.02, "hydrogen_bonds_accepted": 0}, {"atoms": "Si2–O1", "group": "OH", "length_ang": 1.61, "bond_order": 0.81, "charge": -0.93, "hydrogen_bonds_accepted": 0, "angle_from_the_leaving_atom": 122}, {"atoms": "Si2–F3", "group": "F", "length_ang": 1.61, "bond_order": 0.62, "charge": -0.59, "hydrogen_bonds_accepted": 0, "angle_from_the_leaving_atom": 115}, {"atoms": "Si2–F4", "group": "F", "length_ang": 1.635, "bond_order": 0.57, "charge": -0.62, "hydrogen_bonds_accepted": 0, "angle_from_the_leaving_atom": 99}, {"atoms": "Si2–F8", "group": "F", "length_ang": 2.276, "bond_order": 0.18, "charge": -0.62, "hydrogen_bonds_accepted": 1, "angle_from_the_leaving_atom": 81}], "other_changing_bonds": [{"atoms": "F7–H14", "length_ang": 1.06, "bond_order": 0.49}, {"atoms": "F8–H14", "length_ang": 1.241, "bond_order": 0.32}]}, {"point": "intermediate 1", "what": "an adduct", "molecules": "Si₂H₄O₂F₃⁻ + HF + H₂O", "free_energy_at_25_C_kJ_per_mol": {"ωB97M-V": -10.3, "PBE0-D3(BJ)": -3.4, "r²SCAN-D4": -11.7, "LC-ωPBE-D3(BJ)": -3.0, "CCSD(T)": -9.2, "ωB97M-V in C-PCM": -11.4}, "energy_without_thermal_terms_by_ωB97M-V_kJ_per_mol": -70.7, "centre": "Si2", "centre's_charge": 2.0, "centre's_neighbours": [{"atoms": "Si2–O5", "group": "O(Si), which leaves", "length_ang": 1.661, "bond_order": 0.68, "charge": -1.03, "hydrogen_bonds_accepted": 0}, {"atoms": "Si2–O1", "group": "OH", "length_ang": 1.676, "bond_order": 0.67, "charge": -0.85, "hydrogen_bonds_accepted": 1, "angle_from_the_leaving_atom": 122}, {"atoms": "Si2–F3", "group": "F", "length_ang": 1.719, "bond_order": 0.49, "charge": -0.65, "hydrogen_bonds_accepted": 0, "angle_from_the_leaving_atom": 92}, {"atoms": "Si2–F4", "group": "F", "length_ang": 1.644, "bond_order": 0.59, "charge": -0.61, "hydrogen_bonds_accepted": 0, "angle_from_the_leaving_atom": 118}, {"atoms": "Si2–F8", "group": "F", "length_ang": 1.692, "bond_order": 0.51, "charge": -0.65, "hydrogen_bonds_accepted": 0, "angle_from_the_leaving_atom": 91}]}, {"point": "saddle 2", "what": "Between the two ends of its descents, Si2–O5 breaks and H15 moves from F7 to O5.", "unstable_mode_per_cm": "145i", "that_mode_mostly_changes": ["Si2–O5"], "free_energy_at_25_C_kJ_per_mol": {"ωB97M-V": 29.4, "PBE0-D3(BJ)": 34.7, "r²SCAN-D4": 23.1, "LC-ωPBE-D3(BJ)": 38.8, "CCSD(T)": 32.4, "ωB97M-V in C-PCM": 32.6}, "energy_without_thermal_terms_by_ωB97M-V_kJ_per_mol": -31.0, "centre": "Si2", "centre's_charge": 2.05, "centre's_neighbours": [{"atoms": "Si2–O5", "group": "OH(Si), which leaves", "length_ang": 2.227, "bond_order": 0.24, "charge": -0.89, "hydrogen_bonds_accepted": 0}, {"atoms": "Si2–O1", "group": "OH", "length_ang": 1.607, "bond_order": 0.83, "charge": -0.93, "hydrogen_bonds_accepted": 0, "angle_from_the_leaving_atom": 85}, {"atoms": "Si2–F3", "group": "F", "length_ang": 1.605, "bond_order": 0.62, "charge": -0.58, "hydrogen_bonds_accepted": 0, "angle_from_the_leaving_atom": 81}, {"atoms": "Si2–F4", "group": "F", "length_ang": 1.632, "bond_order": 0.59, "charge": -0.61, "hydrogen_bonds_accepted": 0, "angle_from_the_leaving_atom": 176}, {"atoms": "Si2–F8", "group": "F", "length_ang": 1.609, "bond_order": 0.62, "charge": -0.58, "hydrogen_bonds_accepted": 0, "angle_from_the_leaving_atom": 81}], "other_changing_bonds": [{"atoms": "O5–H15", "length_ang": 1.028, "bond_order": 0.64}, {"atoms": "F7–H15", "length_ang": 1.447, "bond_order": 0.18}], "other_imaginary_modes_counted_as_real_per_cm": ["31i"]}, {"point": "the products' complex", "molecules": "SiHOF₄⁻ + SiH₄O + H₂O", "free_energy_at_25_C_kJ_per_mol": {"ωB97M-V": -25.8, "PBE0-D3(BJ)": -16.3, "r²SCAN-D4": -27.1, "LC-ωPBE-D3(BJ)": -14.3, "CCSD(T)": -26.7, "ωB97M-V in C-PCM": -23.4}, "energy_without_thermal_terms_by_ωB97M-V_kJ_per_mol": -86.4, "centre": "Si2", "centre's_charge": 2.05, "centre's_neighbours": [{"atoms": "Si2–O5", "group": "OH(Si), which leaves", "length_ang": 3.815, "bond_order": 0, "charge": -0.95, "hydrogen_bonds_accepted": 0}, {"atoms": "Si2–O1", "group": "OH", "length_ang": 1.657, "bond_order": 0.71, "charge": -0.9, "hydrogen_bonds_accepted": 1}, {"atoms": "Si2–F3", "group": "F", "length_ang": 1.64, "bond_order": 0.59, "charge": -0.61, "hydrogen_bonds_accepted": 0}, {"atoms": "Si2–F4", "group": "F", "length_ang": 1.641, "bond_order": 0.59, "charge": -0.61, "hydrogen_bonds_accepted": 0}, {"atoms": "Si2–F7", "group": "F", "length_ang": 1.698, "bond_order": 0.52, "charge": -0.65, "hydrogen_bonds_accepted": 0}, {"atoms": "Si2–F8", "group": "F", "length_ang": 1.692, "bond_order": 0.51, "charge": -0.64, "hydrogen_bonds_accepted": 0}], "imaginary_modes_counted_as_real_per_cm": ["44i"]}], "barrier": {"at_25_C_kJ_per_mol": {"ωB97M-V": 39.8, "PBE0-D3(BJ)": 38.1, "r²SCAN-D4": 34.8, "LC-ωPBE-D3(BJ)": 41.8, "CCSD(T)": 41.6, "ωB97M-V in C-PCM": 43.9}, "range_over_the_methods_kJ_per_mol": 9.1, "that_range_as_percent_of_ωB97M-V's_barrier": 23, "by_ωB97M-V_it_runs": "from intermediate 1 to saddle 2", "its_parts_by_ωB97M-V_kJ_per_mol": {"energy_in_a_vacuum": -5.2, "the_continuum": 44.9, "zero_point_energy": -1.2, "thermal_enthalpy": -1.9, "minus_T_times_entropy": 3.1}, "the_same_rise_by_the_structures'_B3LYP-D4_kJ_per_mol": 46.2}, "rates": [{"celsius": 25, "barrier_by_ωB97M-V_kJ_per_mol": 39.8, "log10_of_the_rate_per_second_with_1_mol_per_L_of_etchant": {"ωB97M-V": 5.8, "PBE0-D3(BJ)": 6.1, "r²SCAN-D4": 6.7, "LC-ωPBE-D3(BJ)": 5.5, "CCSD(T)": 5.5, "ωB97M-V in C-PCM": 5.1}, "log10_of_the_dilute_rate_constant_from_the_separate_reactants_by_ωB97M-V_L_per_mol_s": 7.6}, {"celsius": 80, "barrier_by_ωB97M-V_kJ_per_mol": 40.3, "log10_of_the_rate_per_second_with_1_mol_per_L_of_etchant": {"ωB97M-V": 6.9, "PBE0-D3(BJ)": 6.3, "r²SCAN-D4": 7.6, "LC-ωPBE-D3(BJ)": 5.7, "CCSD(T)": 6.6, "ωB97M-V in C-PCM": 6.3}}], "net_reaction": {"about": "That bond's reaction with the neutral reagent, between separate molecules in the continuum with no explicit water, each at 1 mol/L but for water, which is pure. Against eight measured equilibria, ωB97M-V's net reactions are 28 kJ/mol (109%) too favourable for the four in which HF replaces a borate's OH, and 6 (47%) off on average for the rest. Against the NBS tables (Wagman et al., J. Phys. Chem. Ref. Data 11, Suppl. 2, 1982), ωB97M-V in SMD hydrates a lone HF 14 kJ/mol (43%) too weakly, and a water 4 kJ/mol (16%) too strongly, which by itself makes the side with HF too high.", "smiles": "F + O[Si](F)(F)O[SiH3] >> O[SiH3] + O[Si](F)(F)F", "free_energy_at_25_C_kJ_per_mol": {"ωB97M-V": -18.7, "PBE0-D3(BJ)": -17.5, "r²SCAN-D4": -22.7, "LC-ωPBE-D3(BJ)": -14.8, "CCSD(T)": -18.5, "ωB97M-V in C-PCM": -15.3}, "energy_without_thermal_terms_by_ωB97M-V_kJ_per_mol": -12.4}, "other_saddles_or_held_points": {"about": "These are the structures' own B3LYP-D4 energies, with no thermal terms, above the reactants' complex. None is on the paths above.", "list": [{"between": ["the products' complex", "an adduct"], "is_a_saddle": true, "energy_kJ_per_mol": 5.3, "changing_bonds_ang": ["Si–O 2.77"]}, {"between": ["an adduct", "an adduct"], "is_a_saddle": true, "energy_kJ_per_mol": 14.3, "changing_bonds_ang": ["O–H 1.44", "O–H 1.30", "O–H 1.07", "O–H 1.13"]}, {"between": ["intermediate 1", "an adduct"], "is_a_saddle": true, "energy_kJ_per_mol": 15.5, "changing_bonds_ang": ["Si–O 2.61"]}, {"between": ["the products' complex", "an adduct"], "is_a_saddle": true, "energy_kJ_per_mol": 38.2, "changing_bonds_ang": ["Si–O 2.29", "F–H 1.86", "F–H 1.05", "O–H 1.33"]}, {"between": ["the products' complex", "an adduct"], "is_a_saddle": true, "energy_kJ_per_mol": 39.2, "changing_bonds_ang": ["Si–O 2.69"]}, {"between": ["intermediate 1", "an adduct"], "is_a_saddle": true, "energy_kJ_per_mol": 39.6, "changing_bonds_ang": ["O–H 1.56", "Si–F 2.11", "F–H 1.18", "O–H 1.03", "O–H 1.17"]}, {"between": ["intermediate 1", "an adduct"], "is_a_saddle": true, "energy_kJ_per_mol": 47.4, "changing_bonds_ang": ["Si–F 2.12", "F–H 1.12", "O–H 1.24"]}]}, "starts_in_the_search": 10223, "series": ["Si–OSiH₃, with OH or F on the centre, in which what changes is the number of F groups on the centre", "Si(OH)F₂–OSiH₃ with each etchant"], "structures_ang": {"the separate cluster": ["O -1.799 0.250 1.042", "Si -0.204 0.268 1.256", "F 0.288 1.692 1.790", "F 0.234 -0.749 2.408", "O 0.548 -0.094 -0.092", "Si 0.784 -0.392 -1.704", "H -2.414 0.453 1.764", "H -0.520 -0.711 -2.328", "H 1.712 -1.537 -1.819", "H 1.371 0.819 -2.318"], "the reactants' complex": ["O 1.021 -1.748 0.615", "Si 1.855 -0.527 0.014", "F 3.305 -0.572 0.692", "F 2.170 -0.737 -1.544", "O 1.254 0.933 0.238", "Si 0.169 2.167 0.061", "F -1.482 -1.696 0.512", "F -2.587 -0.608 2.279", "O -1.109 -0.272 -1.736", "H 0.007 -1.753 0.597", "H 0.129 2.600 -1.352", "H 0.655 3.279 0.911", "H -1.167 1.735 0.522", "H -2.111 -1.074 1.518", "H -0.773 -0.911 -2.381", "H -1.336 -0.815 -0.947"], "saddle 1": ["O 1.121 -1.494 0.422", "Si -0.009 -0.954 1.435", "F -1.412 -1.743 1.459", "F 0.595 -1.574 2.822", "O -0.105 0.605 1.861", "Si -0.585 2.066 1.247", "F -0.530 0.535 -2.572", "F -1.027 -0.127 -0.425", "O 1.522 -1.193 -2.216", "H 1.144 -1.327 -0.557", "H -2.046 2.106 1.015", "H -0.245 3.058 2.297", "H 0.156 2.410 0.014", "H -0.766 0.246 -1.579", "H 1.357 -2.033 -2.671", "H 0.830 -0.581 -2.551"], "intermediate 1": ["O -0.929 0.470 -0.934", "Si -0.187 1.124 0.419", "F 1.336 0.557 -0.142", "F 0.414 2.654 0.378", "O -0.033 0.269 1.835", "Si 1.113 -0.739 2.453", "F -3.254 0.560 -1.653", "F -1.682 1.743 0.910", "O 0.454 -0.934 -2.785", "H -0.367 -0.038 -1.575", "H 1.307 -1.934 1.595", "H 2.413 -0.046 2.629", "H 0.625 -1.181 3.782", "H -2.304 0.538 -1.334", "H -0.112 -1.623 -3.168", "H 1.206 -1.419 -2.408"], "saddle 2": ["O -1.462 -1.283 1.093", "Si -2.007 -0.132 0.113", "F -2.437 1.312 0.667", "F -3.518 -0.705 -0.116", "O 0.021 0.761 0.340", "Si 0.802 1.757 -0.744", "F 0.986 -1.010 1.731", "F -1.586 -0.082 -1.439", "O 2.229 -2.220 -0.284", "H 2.076 -1.626 -1.034", "H 1.874 2.494 -0.034", "H -0.210 2.695 -1.274", "H 1.400 0.969 -1.849", "H -0.511 -1.277 1.418", "H 0.565 0.123 0.935", "H 1.777 -1.777 0.477"], "the products' complex": ["O 0.486 -0.368 0.420", "Si -0.397 0.158 1.719", "F -1.055 -0.894 2.792", "F -0.688 1.752 1.978", "O -0.434 -0.245 -2.075", "Si -1.826 0.600 -2.337", "F 0.982 0.271 2.703", "F -1.806 0.070 0.787", "O 3.184 -0.706 0.588", "H 1.463 -0.476 0.536", "H -3.037 -0.147 -1.911", "H -1.901 0.812 -3.804", "H -1.812 1.921 -1.660", "H 3.463 -1.053 1.451", "H 3.479 -1.375 -0.050", "H -0.103 -0.318 -1.138"]}, "run_times": ["search by a learned potential (OrbMol-v2) plus a model of solvation (16 atoms): 948 s on 16 vCPUs (Intel Xeon).", "convergence of saddles, with the descents to their ends, by B3LYP-D4 in C-PCM water, in PySCF, 10 runs (16 atoms): 249 to 871 s each on 8 vCPUs (AMD EPYC, Intel Xeon).", "relaxation of the lowest candidates by B3LYP-D4 in C-PCM water, in PySCF, 4 runs (16 atoms): 163 to 299 s each on 8 vCPUs (AMD EPYC, Intel Xeon).", "vibrations by B3LYP-D4 in C-PCM water, in PySCF, 5 runs (16 atoms): 178 to 315 s each on 16 vCPUs (AMD EPYC, Intel Xeon).", "def2-TZVPD single points in PySCF, in four functionals in SMD water, and in ωB97M-V also in C-PCM and a vacuum, 13 runs (2 to 16 atoms): 11 to 363 s each on 4 vCPUs (AMD EPYC, Intel Xeon).", "search by a learned potential (OrbMol-v2) plus a model of solvation, 5 runs (2 to 10 atoms): 11 to 308 s each on 4 vCPUs (AMD EPYC, Intel Xeon).", "relaxation of the lowest candidates by B3LYP-D4 in C-PCM water, in PySCF, 5 runs (2 to 10 atoms): 12 to 294 s each on 4 vCPUs (AMD EPYC).", "vibrations by B3LYP-D4 in C-PCM water, in PySCF, 5 runs (2 to 10 atoms): 7 to 150 s each on 4 vCPUs (AMD EPYC, Intel Xeon)."]}